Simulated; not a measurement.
{"formula": "Na2CaHgF8", "space_group": "P2/m", "property": "effective masses", "method": {"name": "r²SCAN without spin–orbit coupling or phonons, as the bare bands' conductivity masses, averaged over each edge's carriers at 300 K", "program": "The DFT code and BoltzTraP2 26.3.1", "known_error": "Our tests don't cover masses that fail their checks, or that are from a gap under 0.1 eV."}, "notes": ["Carrier masses, by BoltzTraP2 on the DFT code's bands in r²SCAN without spin–orbit coupling, whose gap is 0.09 eV. They are averaged over the carriers in all of a band edge's valleys at 300 K, with one relaxation time. The figures in these notes are only a guide, and aren't given as values.", "Values are capped at 50 mₑ. A heavier mass is only rough, and the interpolation's noise can make it far too light.", "The remaining notes are on the crystal's structure and ground state.", "r²SCAN can choose the wrong magnetic order, or give one to a crystal that really has none."], "caution": "Some of these results are doubtful; see the notes after them.", "values": {"electron_mass_mₑ": null, "hole_mass_mₑ": null}, "structure": {"cell": {"a": 3.906, "b": 7.488, "c": 5.449, "beta": 94.89}, "sites": [["Na", "2i", 0, 0.2423, 0], ["Ca", "1g", 0.5, 0, 0.5], ["Hg", "1h", 0.5, 0.5, 0.5], ["F", "2m", -0.0071, 0, 0.2578], ["F", "2n", 0.054, 0.5, 0.2616], ["F", "4o", 0.4553, 0.2699, 0.7324]], "relaxed_in": "r²SCAN", "starting_structure": "a calculated one from the Alexandria database"}, "ground_state": {"method": "r²SCAN", "program": "dft", "energy_above_hull_meV_per_atom": 53, "magnetic_order": "antiferromagnetic", "kind_of_order_is_decided_in_this_method": false}, "notes_on_the_results": {"notes": ["Electrons: 2.86 mₑ along b, 10.4 along a and 110 normal to the ab plane, with a harmonic mean of 6.60. Their density-of-states mass, with all bands and valleys, is 6.39 mₑ. At the edge's own wavevector, the next band of its spin lies 0.39 eV higher. Among the states within 0.1 eV of the edge, that vertical distance falls to about 0.27 eV.", "Holes: 0.97 mₑ along c, 21.5 normal to the bc plane and 71 along b, with a harmonic mean of 2.74. Their density-of-states mass, with all bands and valleys, is 6.90 mₑ. At the edge's own wavevector, the next band of its spin lies 0.64 eV lower. Among the states within 0.1 eV of the edge, that vertical distance falls to about 0.34 eV.", "The magnetic cell is twice as large as the crystal's primitive cell. That folds the bands, so the next band can be the same one, brought from another wavevector.", "With a gap under 0.1 eV the masses are unsure, since a slight error in the levels could close it, or change a light mass greatly.", "The remaining notes are on the crystal's structure and ground state.", "The magnetic order is undecided, since the lowest states are too close to rank with confidence.", "In r²SCAN, a gap as narrow as this crystal's is often half the real one, or less."]}, "run_times": {"this_property": ["r²SCAN single point with band energies, 5 runs (24 atoms, 300 k-points, spin-polarised): from 61 s (bands at 260 k-points) to 2.3 min (bands at 320 k-points) on 16 vCPUs (Intel Xeon), summing to 7.2 min.", "BoltzTraP2, band interpolation and Boltzmann transport (24 atoms, 10 bands, 567 irreducible k-points): 6 s on 4 vCPUs (AMD EPYC).", "Together these used 1.9 vCPU-hours."]}}